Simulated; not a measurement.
{"series": "Quadrupole couplings: perfect cells of amorphous In–Ga–Zn oxide (In:Ga:Zn = 3:1:1)", "what_changes": "the cell, or the atom", "about": "These values are gathered from the members' own records, and the series may have further members that aren't given here. A pair of members is compared in the methods that have both. The methods disagree on it if two put it in opposite orders, each by more than any stated margin, and it's otherwise too close to tell if one is within that margin. Signs are counted likewise. A percentage is null where the mean size is within the margin. Agreement between methods doesn't show that they're right.", "quantities": [{"quantity": "the mean size of ¹¹⁵In's C_Q over a cell's atoms, in MHz", "methods_and_checks": ["Plane-wave PAW DFT in VASP 6.6.1, with the potentials In_d, Ga_d_GW, Zn, O and H, at 450 eV, in a periodic amorphous cell of about 72 metal atoms, made self-consistent at the one k-point (¼, ¼, ¼). Each run begins with a rough one in PBEsol, which in a charged cell gives a BRMIX warning, as it starts from neutral atoms. Every run is a single point at a structure that r²SCAN relaxed in our DFT code, in a cell that a learned potential had quenched. r²SCAN and LAK are meta-GGAs, and HSE06 is a screened hybrid. A quadrupole coupling, as NMR sees it, is C_Q = eQV_zz/h, where V_zz is the largest principal value in size of the electric field gradient at the nucleus, with the atoms at rest and no spin. η is that tensor's asymmetry, from 0 to 1, and near 1 the sign of C_Q means little. Q is 2.85783 for ²H, −25.58 for ¹⁷O, 772 for ¹¹⁵In, 107 for ⁷¹Ga and 122 for ⁶⁷Zn, in mb (Pyykkö, Mol. Phys. 116, 1328, 2018), the last good to 8%. The cores are frozen, so their polarisation is left out. Semicore r²SCAN frees the s and p shells under the metals' d shells, with their _sv_GW potentials at 520 eV. In, Ga and Zn count as bonded to O within 2.65, 2.35 and 2.5 Å, and to H within 2.45, 2.2 and 2.25, and H to O within 1.3. Against PySCF's r²SCAN with all electrons in 11 small molecules, the gradients at In, Ga and Zn were on average 10 to 12% too small with the usual potentials, and 2 to 4% with semicore ones, which free the next s and p shells. With either they were about 4% too small at O, and 3% too large at H. In four cells of amorphous InGaZnO₄, semicore potentials raised In's by 10%, Ga's by 9% and Zn's by 4%. No value here is corrected for that. In five defects' cells with the usual potentials, a cutoff of 600 eV or four k-points moved an element's in r²SCAN by under 1% on average. No larger cell was tried, and no second code has repeated a film. Against seven measured couplings of Zn, Ga and O in crystalline oxides and hydroxides, r²SCAN's median miss was 20%, which misses our bar of 15%, LAK's 20% and HSE06's 18%. r²SCAN's were 20 to 26% too small at three Ga, 43% at the one Zn, and up to 17% too large at three O. With semicore potentials, which we tried afterwards, its median miss was 18%. We found none at In or H, or in a film."], "members": [{"member": "cell 1", "r²SCAN": 186.0, "LAK": 184.0, "HSE06": 197.0, "semicore r²SCAN": 202.0}, {"member": "cell 2", "r²SCAN": 206.0, "LAK": 204.0, "HSE06": 217.0, "semicore r²SCAN": 224.0}, {"member": "cell 3", "r²SCAN": 195.0, "LAK": 193.0, "HSE06": 205.0, "semicore r²SCAN": 212.0}, {"member": "cell 4", "r²SCAN": 207.0, "LAK": 205.0, "HSE06": 219.0, "semicore r²SCAN": 226.0}, {"member": "cell 5", "r²SCAN": 205.0, "LAK": 203.0, "HSE06": 217.0, "semicore r²SCAN": 223.0}, {"member": "cell 6", "r²SCAN": 204.0, "LAK": 203.0, "HSE06": 216.0, "semicore r²SCAN": 223.0}, {"member": "cell 7", "r²SCAN": 214.0, "LAK": 212.0, "HSE06": 225.0, "semicore r²SCAN": 230.0}, {"member": "cell 8", "r²SCAN": 192.0, "LAK": 190.0, "HSE06": 203.0, "semicore r²SCAN": 212.0}], "agreement": {"margin": 2.0, "all methods": {"on_each_member's_sign": {"agree": 8, "disagree": 0}, "on_each_pair's_order": {"agree": 21, "disagree": 0, "too_close_to_tell": 7}}, "LAK against r²SCAN": {"on_each_member's_sign": {"agree": 8, "disagree": 0}, "on_each_pair's_order": {"agree": 22, "disagree": 0, "too_close_to_tell": 6}, "mean_difference": -1.88, "mean_absolute_difference_as_percent_of_the_mean_size": 0.9, "mean_absolute_difference_in_changes_between_members_as_percent_of_their_mean_size": 2.3}, "HSE06 against r²SCAN": {"on_each_member's_sign": {"agree": 8, "disagree": 0}, "on_each_pair's_order": {"agree": 22, "disagree": 0, "too_close_to_tell": 6}, "mean_difference": 11.2, "mean_absolute_difference_as_percent_of_the_mean_size": 5.6, "mean_absolute_difference_in_changes_between_members_as_percent_of_their_mean_size": 7.2}, "semicore r²SCAN against r²SCAN": {"on_each_member's_sign": {"agree": 8, "disagree": 0}, "on_each_pair's_order": {"agree": 22, "disagree": 0, "too_close_to_tell": 6}, "mean_difference": 17.9, "mean_absolute_difference_as_percent_of_the_mean_size": 8.9, "mean_absolute_difference_in_changes_between_members_as_percent_of_their_mean_size": 16.1}}}, {"quantity": "the mean size of ⁷¹Ga's C_Q over a cell's atoms, in MHz", "methods_and_checks": ["Plane-wave PAW DFT in VASP 6.6.1, with the potentials In_d, Ga_d_GW, Zn, O and H, at 450 eV, in a periodic amorphous cell of about 72 metal atoms, made self-consistent at the one k-point (¼, ¼, ¼). Each run begins with a rough one in PBEsol, which in a charged cell gives a BRMIX warning, as it starts from neutral atoms. Every run is a single point at a structure that r²SCAN relaxed in our DFT code, in a cell that a learned potential had quenched. r²SCAN and LAK are meta-GGAs, and HSE06 is a screened hybrid. A quadrupole coupling, as NMR sees it, is C_Q = eQV_zz/h, where V_zz is the largest principal value in size of the electric field gradient at the nucleus, with the atoms at rest and no spin. η is that tensor's asymmetry, from 0 to 1, and near 1 the sign of C_Q means little. Q is 2.85783 for ²H, −25.58 for ¹⁷O, 772 for ¹¹⁵In, 107 for ⁷¹Ga and 122 for ⁶⁷Zn, in mb (Pyykkö, Mol. Phys. 116, 1328, 2018), the last good to 8%. The cores are frozen, so their polarisation is left out. Semicore r²SCAN frees the s and p shells under the metals' d shells, with their _sv_GW potentials at 520 eV. In, Ga and Zn count as bonded to O within 2.65, 2.35 and 2.5 Å, and to H within 2.45, 2.2 and 2.25, and H to O within 1.3. Against PySCF's r²SCAN with all electrons in 11 small molecules, the gradients at In, Ga and Zn were on average 10 to 12% too small with the usual potentials, and 2 to 4% with semicore ones, which free the next s and p shells. With either they were about 4% too small at O, and 3% too large at H. In four cells of amorphous InGaZnO₄, semicore potentials raised In's by 10%, Ga's by 9% and Zn's by 4%. No value here is corrected for that. In five defects' cells with the usual potentials, a cutoff of 600 eV or four k-points moved an element's in r²SCAN by under 1% on average. No larger cell was tried, and no second code has repeated a film. Against seven measured couplings of Zn, Ga and O in crystalline oxides and hydroxides, r²SCAN's median miss was 20%, which misses our bar of 15%, LAK's 20% and HSE06's 18%. r²SCAN's were 20 to 26% too small at three Ga, 43% at the one Zn, and up to 17% too large at three O. With semicore potentials, which we tried afterwards, its median miss was 18%. We found none at In or H, or in a film."], "members": [{"member": "cell 1", "r²SCAN": 17.0, "LAK": 17.1, "HSE06": 17.7, "semicore r²SCAN": 18.3}, {"member": "cell 2", "r²SCAN": 15.7, "LAK": 15.8, "HSE06": 16.3, "semicore r²SCAN": 17.2}, {"member": "cell 3", "r²SCAN": 16.8, "LAK": 16.8, "HSE06": 17.5, "semicore r²SCAN": 18.2}, {"member": "cell 4", "r²SCAN": 19.9, "LAK": 20.0, "HSE06": 20.7, "semicore r²SCAN": 21.7}, {"member": "cell 5", "r²SCAN": 16.3, "LAK": 16.4, "HSE06": 16.9, "semicore r²SCAN": 17.8}, {"member": "cell 6", "r²SCAN": 15.9, "LAK": 15.8, "HSE06": 16.4, "semicore r²SCAN": 17.2}, {"member": "cell 7", "r²SCAN": 18.4, "LAK": 18.5, "HSE06": 19.0, "semicore r²SCAN": 19.9}, {"member": "cell 8", "r²SCAN": 15.4, "LAK": 15.5, "HSE06": 16.0, "semicore r²SCAN": 16.8}], "agreement": {"margin": 0.2, "all methods": {"on_each_member's_sign": {"agree": 8, "disagree": 0}, "on_each_pair's_order": {"agree": 26, "disagree": 0, "too_close_to_tell": 2}}, "LAK against r²SCAN": {"on_each_member's_sign": {"agree": 8, "disagree": 0}, "on_each_pair's_order": {"agree": 26, "disagree": 0, "too_close_to_tell": 2}, "mean_difference": 0.0625, "mean_absolute_difference_as_percent_of_the_mean_size": 0.5, "mean_absolute_difference_in_changes_between_members_as_percent_of_their_mean_size": 3.9}, "HSE06 against r²SCAN": {"on_each_member's_sign": {"agree": 8, "disagree": 0}, "on_each_pair's_order": {"agree": 26, "disagree": 0, "too_close_to_tell": 2}, "mean_difference": 0.637, "mean_absolute_difference_as_percent_of_the_mean_size": 3.8, "mean_absolute_difference_in_changes_between_members_as_percent_of_their_mean_size": 5.9}, "semicore r²SCAN against r²SCAN": {"on_each_member's_sign": {"agree": 8, "disagree": 0}, "on_each_pair's_order": {"agree": 26, "disagree": 0, "too_close_to_tell": 2}, "mean_difference": 1.46, "mean_absolute_difference_as_percent_of_the_mean_size": 8.6, "mean_absolute_difference_in_changes_between_members_as_percent_of_their_mean_size": 10.0}}}, {"quantity": "the mean size of ⁶⁷Zn's C_Q over a cell's atoms, in MHz", "methods_and_checks": ["Plane-wave PAW DFT in VASP 6.6.1, with the potentials In_d, Ga_d_GW, Zn, O and H, at 450 eV, in a periodic amorphous cell of about 72 metal atoms, made self-consistent at the one k-point (¼, ¼, ¼). Each run begins with a rough one in PBEsol, which in a charged cell gives a BRMIX warning, as it starts from neutral atoms. Every run is a single point at a structure that r²SCAN relaxed in our DFT code, in a cell that a learned potential had quenched. r²SCAN and LAK are meta-GGAs, and HSE06 is a screened hybrid. A quadrupole coupling, as NMR sees it, is C_Q = eQV_zz/h, where V_zz is the largest principal value in size of the electric field gradient at the nucleus, with the atoms at rest and no spin. η is that tensor's asymmetry, from 0 to 1, and near 1 the sign of C_Q means little. Q is 2.85783 for ²H, −25.58 for ¹⁷O, 772 for ¹¹⁵In, 107 for ⁷¹Ga and 122 for ⁶⁷Zn, in mb (Pyykkö, Mol. Phys. 116, 1328, 2018), the last good to 8%. The cores are frozen, so their polarisation is left out. Semicore r²SCAN frees the s and p shells under the metals' d shells, with their _sv_GW potentials at 520 eV. In, Ga and Zn count as bonded to O within 2.65, 2.35 and 2.5 Å, and to H within 2.45, 2.2 and 2.25, and H to O within 1.3. Against PySCF's r²SCAN with all electrons in 11 small molecules, the gradients at In, Ga and Zn were on average 10 to 12% too small with the usual potentials, and 2 to 4% with semicore ones, which free the next s and p shells. With either they were about 4% too small at O, and 3% too large at H. In four cells of amorphous InGaZnO₄, semicore potentials raised In's by 10%, Ga's by 9% and Zn's by 4%. No value here is corrected for that. In five defects' cells with the usual potentials, a cutoff of 600 eV or four k-points moved an element's in r²SCAN by under 1% on average. No larger cell was tried, and no second code has repeated a film. Against seven measured couplings of Zn, Ga and O in crystalline oxides and hydroxides, r²SCAN's median miss was 20%, which misses our bar of 15%, LAK's 20% and HSE06's 18%. r²SCAN's were 20 to 26% too small at three Ga, 43% at the one Zn, and up to 17% too large at three O. With semicore potentials, which we tried afterwards, its median miss was 18%. We found none at In or H, or in a film."], "members": [{"member": "cell 1", "r²SCAN": 22.6, "LAK": 23.0, "HSE06": 23.1, "semicore r²SCAN": 23.1}, {"member": "cell 2", "r²SCAN": 19.9, "LAK": 20.3, "HSE06": 20.3, "semicore r²SCAN": 20.9}, {"member": "cell 3", "r²SCAN": 25.2, "LAK": 25.7, "HSE06": 25.8, "semicore r²SCAN": 26.1}, {"member": "cell 4", "r²SCAN": 19.4, "LAK": 19.8, "HSE06": 19.9, "semicore r²SCAN": 19.9}, {"member": "cell 5", "r²SCAN": 24.7, "LAK": 25.1, "HSE06": 25.2, "semicore r²SCAN": 26.0}, {"member": "cell 6", "r²SCAN": 21.0, "LAK": 21.4, "HSE06": 21.6, "semicore r²SCAN": 21.6}, {"member": "cell 7", "r²SCAN": 22.4, "LAK": 22.8, "HSE06": 23.0, "semicore r²SCAN": 23.4}, {"member": "cell 8", "r²SCAN": 22.3, "LAK": 22.7, "HSE06": 22.8, "semicore r²SCAN": 23.1}], "agreement": {"margin": 0.2, "all methods": {"on_each_member's_sign": {"agree": 8, "disagree": 0}, "on_each_pair's_order": {"agree": 24, "disagree": 0, "too_close_to_tell": 4}}, "LAK against r²SCAN": {"on_each_member's_sign": {"agree": 8, "disagree": 0}, "on_each_pair's_order": {"agree": 26, "disagree": 0, "too_close_to_tell": 2}, "mean_difference": 0.413, "mean_absolute_difference_as_percent_of_the_mean_size": 1.9, "mean_absolute_difference_in_changes_between_members_as_percent_of_their_mean_size": 1.0}, "HSE06 against r²SCAN": {"on_each_member's_sign": {"agree": 8, "disagree": 0}, "on_each_pair's_order": {"agree": 26, "disagree": 0, "too_close_to_tell": 2}, "mean_difference": 0.525, "mean_absolute_difference_as_percent_of_the_mean_size": 2.4, "mean_absolute_difference_in_changes_between_members_as_percent_of_their_mean_size": 3.2}, "semicore r²SCAN against r²SCAN": {"on_each_member's_sign": {"agree": 8, "disagree": 0}, "on_each_pair's_order": {"agree": 24, "disagree": 0, "too_close_to_tell": 4}, "mean_difference": 0.825, "mean_absolute_difference_as_percent_of_the_mean_size": 3.7, "mean_absolute_difference_in_changes_between_members_as_percent_of_their_mean_size": 13.5}}}, {"quantity": "the mean size of ¹⁷O's C_Q over a cell's atoms, in MHz", "methods_and_checks": ["Plane-wave PAW DFT in VASP 6.6.1, with the potentials In_d, Ga_d_GW, Zn, O and H, at 450 eV, in a periodic amorphous cell of about 72 metal atoms, made self-consistent at the one k-point (¼, ¼, ¼). Each run begins with a rough one in PBEsol, which in a charged cell gives a BRMIX warning, as it starts from neutral atoms. Every run is a single point at a structure that r²SCAN relaxed in our DFT code, in a cell that a learned potential had quenched. r²SCAN and LAK are meta-GGAs, and HSE06 is a screened hybrid. A quadrupole coupling, as NMR sees it, is C_Q = eQV_zz/h, where V_zz is the largest principal value in size of the electric field gradient at the nucleus, with the atoms at rest and no spin. η is that tensor's asymmetry, from 0 to 1, and near 1 the sign of C_Q means little. Q is 2.85783 for ²H, −25.58 for ¹⁷O, 772 for ¹¹⁵In, 107 for ⁷¹Ga and 122 for ⁶⁷Zn, in mb (Pyykkö, Mol. Phys. 116, 1328, 2018), the last good to 8%. The cores are frozen, so their polarisation is left out. Semicore r²SCAN frees the s and p shells under the metals' d shells, with their _sv_GW potentials at 520 eV. In, Ga and Zn count as bonded to O within 2.65, 2.35 and 2.5 Å, and to H within 2.45, 2.2 and 2.25, and H to O within 1.3. Against PySCF's r²SCAN with all electrons in 11 small molecules, the gradients at In, Ga and Zn were on average 10 to 12% too small with the usual potentials, and 2 to 4% with semicore ones, which free the next s and p shells. With either they were about 4% too small at O, and 3% too large at H. In four cells of amorphous InGaZnO₄, semicore potentials raised In's by 10%, Ga's by 9% and Zn's by 4%. No value here is corrected for that. In five defects' cells with the usual potentials, a cutoff of 600 eV or four k-points moved an element's in r²SCAN by under 1% on average. No larger cell was tried, and no second code has repeated a film. Against seven measured couplings of Zn, Ga and O in crystalline oxides and hydroxides, r²SCAN's median miss was 20%, which misses our bar of 15%, LAK's 20% and HSE06's 18%. r²SCAN's were 20 to 26% too small at three Ga, 43% at the one Zn, and up to 17% too large at three O. With semicore potentials, which we tried afterwards, its median miss was 18%. We found none at In or H, or in a film."], "members": [{"member": "cell 1", "r²SCAN": 3.2, "LAK": 2.98, "HSE06": 3.37, "semicore r²SCAN": 3.2}, {"member": "cell 2", "r²SCAN": 3.06, "LAK": 2.87, "HSE06": 3.22, "semicore r²SCAN": 3.06}, {"member": "cell 3", "r²SCAN": 3.48, "LAK": 3.24, "HSE06": 3.65, "semicore r²SCAN": 3.48}, {"member": "cell 4", "r²SCAN": 3.34, "LAK": 3.12, "HSE06": 3.49, "semicore r²SCAN": 3.33}, {"member": "cell 5", "r²SCAN": 3.45, "LAK": 3.22, "HSE06": 3.62, "semicore r²SCAN": 3.45}, {"member": "cell 6", "r²SCAN": 3.36, "LAK": 3.13, "HSE06": 3.52, "semicore r²SCAN": 3.36}, {"member": "cell 7", "r²SCAN": 3.32, "LAK": 3.12, "HSE06": 3.47, "semicore r²SCAN": 3.32}, {"member": "cell 8", "r²SCAN": 3.56, "LAK": 3.31, "HSE06": 3.74, "semicore r²SCAN": 3.56}], "agreement": {"margin": 0.02, "all methods": {"on_each_member's_sign": {"agree": 8, "disagree": 0}, "on_each_pair's_order": {"agree": 24, "disagree": 0, "too_close_to_tell": 4}}, "LAK against r²SCAN": {"on_each_member's_sign": {"agree": 8, "disagree": 0}, "on_each_pair's_order": {"agree": 24, "disagree": 0, "too_close_to_tell": 4}, "mean_difference": -0.222, "mean_absolute_difference_as_percent_of_the_mean_size": 6.6, "mean_absolute_difference_in_changes_between_members_as_percent_of_their_mean_size": 12.4}, "HSE06 against r²SCAN": {"on_each_member's_sign": {"agree": 8, "disagree": 0}, "on_each_pair's_order": {"agree": 26, "disagree": 0, "too_close_to_tell": 2}, "mean_difference": 0.164, "mean_absolute_difference_as_percent_of_the_mean_size": 4.9, "mean_absolute_difference_in_changes_between_members_as_percent_of_their_mean_size": 6.6}, "semicore r²SCAN against r²SCAN": {"on_each_member's_sign": {"agree": 8, "disagree": 0}, "on_each_pair's_order": {"agree": 26, "disagree": 0, "too_close_to_tell": 2}, "mean_difference": -0.00125, "mean_absolute_difference_as_percent_of_the_mean_size": 0.0, "mean_absolute_difference_in_changes_between_members_as_percent_of_their_mean_size": 1.3}}}]}